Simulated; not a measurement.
{"material": "amorphous Si₀.₈Hf₀.₂O₂ on 4H-SiC", "family": "amorphous insulators on GaN and silicon carbide", "design": {"channel": "4H-SiC", "host": "Si", "guest": "Hf", "share": 0.2, "nitrogen": 0}, "what": "one cell of amorphous Si₀.₈Hf₀.₂O₂", "formula": "Hf7O70Si28", "method": "Quenched from the melt with the learned potential PET-MAD, which also gave the vibrations, and relaxed with its cell in r²SCAN (our DFT code). The gap with vibrations is from one snapshot, so its difference from the gap at rest is noisy. A gap is at Γ. It passes over one filled level for every 20 anions, and up to as many empty ones that are spread over fewer than ten atoms. The optical permittivity is from r²SCAN in VASP.", "check_against_measurements": {"summary": "Barriers for holes were compared with 18 photoemission values from three groups, mostly of simple oxides on GaN. A change of insulator within one group's values was 0.63 eV off, against 1.03 eV for predicting no change, but among the metal oxides alone it was hardly better than predicting no change. Barriers for electrons failed the same check (1.6 eV off, no better than no change), and oxynitrides, the interface's own dipole and the other properties are unchecked.", "properties": {"barrier for holes": {"bar": "missed, with an error in a change of 0.63 eV, where 0.5 was allowed and predicting no change gives 1.03", "least_change_taken_as_resolved": "0.65 eV"}}, "failed": {"barrier for electrons": "an error in a change of 1.63 eV, against a bar of 0.50 and 1.60 for predicting no change"}}, "known_limit": "Against 12 measured cases on GaN and SiC, ten of this method's conduction edges were within about 0.8 eV, as often high as low. MgO's was about 3 eV too low, and that of an oxide of Al and Ti 1.5 eV too high. So a change in the barrier for electrons between insulators was no better than predicting none.", "caveats": ["By our own rule, a cell is partly crystallised if its cations' strongest Bragg peak is over half a perfect crystal's. Glassy ones have 0.15 to 0.4 of it, and some lie between.", "The hybrid's gaps of these glasses can miss those of real films by about 2 eV either way. Silica's is 9.9 eV against a measured 8.9 (Afanas'ev and Stesmans, 2000), and MgO's barriers on GaN are 2.3 eV for holes and 0.1 for electrons, against a measured 1.2 and 2.8 (Supardan and colleagues, 2019)."], "quench_ps": 13.8, "partly_crystallised": false, "density_g_cm3": 3.177, "optical_permittivity_zz": 2.254, "gap_ev": {"r2scan": 5.958, "hse06": 7.127, "dielectric_dependent_pbe0": 9.738, "dielectric_dependent_pbe0_with_vibrations": 9.337}, "cations": {"Hf": {"anions_around": 5.571, "median_bond_angstrom": 2.011}, "Si": {"anions_around": 4.0, "median_bond_angstrom": 1.617}}, "largest_force_left_ev_angstrom": 0.031, "structure_from_learned_potential": {"lattice_angstrom": [[11.772, 0.0, 0.0], [0.0, 11.772, 0.0], [0.0, 0.0, 11.772]], "sites_fractional": [["O", 0.2427, 0.7299, 0.1497], ["O", 0.4059, 0.6177, 0.9077], ["O", 0.9859, 0.4036, 0.9793], ["O", 0.2633, 0.2501, 0.5886], ["O", 0.8873, 0.2206, 0.8894], ["O", 0.3157, 0.9203, 0.5229], ["O", 0.4248, 0.2087, 0.9715], ["Si", 0.0756, 0.9367, 0.9408], ["Si", 0.9352, 0.847, 0.3043], ["O", 0.0864, 0.3691, 0.555], ["Si", 0.8939, 0.5516, 0.4444], ["O", 0.8683, 0.8225, 0.4232], ["O", 0.6151, 0.5125, 0.6492], ["Si", 0.2147, 0.862, 0.4461], ["Si", 0.3423, 0.5492, 0.6061], ["O", 0.8348, 0.5657, 0.0523], ["Si", 0.4591, 0.0896, 0.6983], ["O", 0.3395, 0.0336, 0.7361], ["O", 0.3029, 0.5696, 0.2901], ["O", 0.6798, 0.7306, 0.3396], ["Si", 0.9239, 0.2881, 0.0089], ["Si", 0.6794, 0.8885, 0.0527], ["Si", 0.4376, 0.495, 0.962], ["O", 0.8197, 0.648, 0.7557], ["O", 0.6777, 0.7925, 0.5613], ["O", 0.211, 0.5817, 0.5897], ["Si", 0.9616, 0.5373, 0.0089], ["O", 0.2088, 0.2346, 0.03], ["O", 0.6841, 0.9178, 0.9183], ["O", 0.0336, 0.6806, 0.6885], ["Hf", 0.677, 0.6671, 0.6767], ["O", 0.8719, 0.5614, 0.3123], ["O", 0.5316, 0.4364, 0.8781], ["O", 0.7663, 0.1535, 0.2108], ["Si", 0.9599, 0.3833, 0.6054], ["O", 0.3353, 0.0988, 0.3883], ["Hf", 0.8033, 0.0414, 0.9076], ["O", 0.9178, 0.2639, 0.6603], ["O", 0.1327, 0.1962, 0.4201], ["Hf", 0.5695, 0.8473, 0.2649], ["O", 0.283, 0.7779, 0.3639], ["O", 0.3581, 0.8138, 0.8031], ["O", 0.4062, 0.643, 0.6788], ["Si", 0.9483, 0.6017, 0.7612], ["Si", 0.7534, 0.7531, 0.4545], ["Si", 0.4074, 0.0041, 0.4634], ["Hf", 0.5117, 0.0655, 0.9649], ["O", 0.548, 0.0676, 0.7988], ["O", 0.7214, 0.3132, 0.7576], ["O", 0.0188, 0.6004, 0.4794], ["Si", 0.1271, 0.1462, 0.0954], ["O", 0.1763, 0.1255, 0.221], ["Si", 0.3227, 0.703, 0.2559], ["Si", 0.3085, 0.2791, 0.9499], ["O", 0.1528, 0.9742, 0.3917], ["O", 0.4871, 0.4953, 0.0882], ["O", 0.9558, 0.4737, 0.7081], ["O", 0.4042, 0.5248, 0.4862], ["O", 0.7954, 0.6289, 0.509], ["O", 0.6736, 0.7678, 0.1141], ["O", 0.9901, 0.6005, 0.8902], ["O", 0.8904, 0.7673, 0.1985], ["Si", 0.184, 0.3021, 0.4873], ["Hf", 0.0772, 0.7348, 0.1434], ["O", 0.3632, 0.4303, 0.6834], ["O", 0.0492, 0.5764, 0.1052], ["O", 0.482, 0.0625, 0.5665], ["O", 0.2596, 0.3808, 0.4042], ["O", 0.9198, 0.9831, 0.2719], ["O", 0.6752, 0.1487, 0.0039], ["Hf", 0.7704, 0.6311, 0.1931], ["Si", 0.5517, 0.4326, 0.1933], ["O", 0.3716, 0.9771, 0.9483], ["O", 0.4537, 0.2373, 0.699], ["O", 0.9993, 0.2012, 0.0845], ["O", 0.326, 0.4143, 0.9653], ["O", 0.7873, 0.0989, 0.7515], ["O", 0.7927, 0.9682, 0.0888], ["Si", 0.8289, 0.2286, 0.7576], ["O", 0.9542, 0.9801, 0.8931], ["O", 0.8812, 0.4252, 0.5005], ["Si", 0.3244, 0.2977, 0.6981], ["O", 0.5702, 0.7229, 0.7929], ["Si", 0.7066, 0.2322, 0.1137], ["O", 0.5987, 0.3051, 0.1564], ["O", 0.5627, 0.9508, 0.1001], ["O", 0.2659, 0.2677, 0.8164], ["O", 0.1356, 0.79, 0.5313], ["O", 0.4604, 0.4117, 0.2965], ["Si", 0.7962, 0.0198, 0.2229], ["Si", 0.3577, 0.4712, 0.3661], ["Si", 0.1003, 0.6644, 0.57], ["Si", 0.3079, 0.9377, 0.8336], ["O", 0.453, 0.7312, 0.2305], ["Hf", 0.5741, 0.3807, 0.7327], ["O", 0.1228, 0.0254, 0.0348], ["O", 0.1714, 0.9321, 0.8416], ["O", 0.806, 0.3167, 0.0715], ["O", 0.6538, 0.5137, 0.2267], ["O", 0.4874, 0.9355, 0.3782], ["Si", 0.4354, 0.7016, 0.8011], ["O", 0.0576, 0.8178, 0.0025], ["Si", 0.2004, 0.0963, 0.353], ["O", 0.065, 0.8051, 0.3014], ["O", 0.7012, 0.9549, 0.291]]}, "structure_after_r2scan": {"lattice_angstrom": [[11.868, 0.256, 0.182], [0.256, 11.796, 0.175], [0.182, 0.175, 11.795]], "sites_fractional": [["O", 0.2451, 0.7321, 0.1489], ["O", 0.3963, 0.6113, 0.9005], ["O", 0.9854, 0.4022, 0.9788], ["O", 0.2712, 0.2521, 0.5903], ["O", 0.8873, 0.224, 0.8895], ["O", 0.3094, 0.9194, 0.5257], ["O", 0.4264, 0.2004, 0.9669], ["Si", 0.0814, 0.9424, 0.9519], ["Si", 0.9326, 0.8424, 0.3003], ["O", 0.0945, 0.3752, 0.5619], ["Si", 0.8974, 0.5525, 0.4485], ["O", 0.863, 0.8182, 0.4196], ["O", 0.6139, 0.5149, 0.6496], ["Si", 0.2126, 0.8663, 0.4479], ["Si", 0.3411, 0.5508, 0.605], ["O", 0.8425, 0.5655, 0.0589], ["Si", 0.4615, 0.088, 0.6934], ["O", 0.3422, 0.0388, 0.7372], ["O", 0.3014, 0.5779, 0.2971], ["O", 0.6787, 0.727, 0.3425], ["Si", 0.9221, 0.2888, 0.0066], ["Si", 0.6816, 0.8873, 0.0544], ["Si", 0.4334, 0.4901, 0.9598], ["O", 0.8148, 0.6461, 0.7583], ["O", 0.6716, 0.7936, 0.5605], ["O", 0.2094, 0.5814, 0.5878], ["Si", 0.9678, 0.5364, 0.0092], ["O", 0.2091, 0.228, 0.0278], ["O", 0.6862, 0.9228, 0.9202], ["O", 0.0255, 0.6797, 0.6836], ["Hf", 0.676, 0.6651, 0.6763], ["O", 0.8718, 0.5571, 0.3176], ["O", 0.527, 0.4277, 0.8747], ["O", 0.7565, 0.1498, 0.2058], ["Si", 0.9675, 0.385, 0.6126], ["O", 0.3305, 0.0963, 0.3869], ["Hf", 0.8057, 0.0438, 0.9105], ["O", 0.9285, 0.264, 0.6647], ["O", 0.1362, 0.2039, 0.4282], ["Hf", 0.5663, 0.8441, 0.2654], ["O", 0.2828, 0.7887, 0.3598], ["O", 0.3527, 0.8147, 0.7994], ["O", 0.3985, 0.6451, 0.6742], ["Si", 0.9449, 0.6014, 0.7624], ["Si", 0.7496, 0.7531, 0.4544], ["Si", 0.4018, 0.0008, 0.4646], ["Hf", 0.5161, 0.0566, 0.9574], ["O", 0.5513, 0.0597, 0.7897], ["O", 0.7231, 0.3133, 0.7522], ["O", 0.0191, 0.6033, 0.4769], ["Si", 0.1259, 0.146, 0.0989], ["O", 0.1698, 0.1342, 0.2264], ["Si", 0.3233, 0.709, 0.2557], ["Si", 0.3104, 0.2756, 0.9505], ["O", 0.1473, 0.9801, 0.3955], ["O", 0.4846, 0.5004, 0.0828], ["O", 0.9574, 0.4726, 0.7149], ["O", 0.4052, 0.524, 0.4856], ["O", 0.7956, 0.6295, 0.5131], ["O", 0.6785, 0.7657, 0.1159], ["O", 0.9891, 0.6026, 0.8888], ["O", 0.8929, 0.7611, 0.1992], ["Si", 0.1906, 0.3056, 0.491], ["Hf", 0.0813, 0.7285, 0.1431], ["O", 0.3659, 0.4307, 0.6824], ["O", 0.0575, 0.5722, 0.0989], ["O", 0.4768, 0.0582, 0.5613], ["O", 0.2649, 0.3833, 0.4051], ["O", 0.911, 0.9788, 0.268], ["O", 0.6753, 0.1506, 0.999], ["Hf", 0.7723, 0.6274, 0.1973], ["Si", 0.5513, 0.4377, 0.1874], ["O", 0.3811, 0.9704, 0.945], ["O", 0.4589, 0.2354, 0.6937], ["O", 0.9979, 0.2008, 0.0834], ["O", 0.3271, 0.4081, 0.9733], ["O", 0.7969, 0.1012, 0.7539], ["O", 0.7895, 0.9647, 0.0892], ["Si", 0.8341, 0.2302, 0.7583], ["O", 0.9606, 0.9901, 0.9074], ["O", 0.889, 0.4274, 0.5088], ["Si", 0.3298, 0.2988, 0.6972], ["O", 0.5614, 0.7175, 0.7887], ["Si", 0.7019, 0.2324, 0.1068], ["O", 0.5949, 0.309, 0.1501], ["O", 0.5623, 0.9492, 0.1012], ["O", 0.2713, 0.2723, 0.8176], ["O", 0.1318, 0.7896, 0.5276], ["O", 0.463, 0.4177, 0.2948], ["Si", 0.7878, 0.0158, 0.2214], ["Si", 0.3594, 0.4748, 0.3677], ["Si", 0.0969, 0.6643, 0.5663], ["Si", 0.3117, 0.941, 0.8347], ["O", 0.4536, 0.7325, 0.2298], ["Hf", 0.5738, 0.3793, 0.7281], ["O", 0.1257, 0.021, 0.0504], ["O", 0.1766, 0.946, 0.8507], ["O", 0.8016, 0.3155, 0.068], ["O", 0.6526, 0.5147, 0.2172], ["O", 0.4824, 0.9288, 0.3802], ["Si", 0.4277, 0.6987, 0.7956], ["O", 0.0646, 0.8181, 0.0048], ["Si", 0.1963, 0.1011, 0.3568], ["O", 0.064, 0.8056, 0.2964], ["O", 0.6934, 0.9507, 0.2897]]}, "run_times": ["r²SCAN and HSE06 on the channel's crystal in our DFT code (8 atoms): 8 s on 16 vCPUs (Intel Xeon).", "melt, quench and vibrations of the glass with PET-MAD, 6 runs (105 atoms): 878 to 936 s each on 4 vCPUs (Intel Xeon).", "r²SCAN relaxation of the glass in our DFT code, 6 runs (105 atoms): 92 to 231 s each on 16 vCPUs (AMD EPYC, Intel Xeon).", "levels of the glass in our DFT code, once with HSE06 and twice with dielectric-dependent PBE0, 6 runs (105 atoms): 227 to 608 s each on 16 vCPUs (AMD EPYC, Intel Xeon).", "melt and quench of the insulator on the channel with PET-MAD, 10 runs (285 atoms): 729 to 2,213 s each on 16 vCPUs (AMD EPYC, Intel Xeon).", "r²SCAN relaxation of the stack in our DFT code, 10 runs (381 atoms): 164 to 324 s each on 16 vCPUs (AMD EPYC, Intel Xeon)."]}